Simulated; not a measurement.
{"formula": "Ta4NbIr5", "space_group": "P4/mmm", "property": "optical response and colour of a metal", "method": {"name": "r²SCAN", "program": "dft", "known_error": "In our tests on 21 metals, its reflectance near 633 nm missed the measured one by 4 percentage points in the median, but by 19 to 28 in copper, TiN and AuAl₂, and in an earlier test by 38 in VN."}, "notes": ["The spectrum is that of independent particles, without local fields or spin–orbit coupling. The free electrons' damping isn't calculated, but taken as 0.1 eV. The transitions between bands are smeared by 0.1 eV, and their lifetimes, which would smooth peaks and dips, are left out.", "A reflectance is a flat surface's at normal incidence, and the colour is that of its mirror reflection in daylight. They and ε are means over polarisations. The film is free-standing and has that mean ε, and the sunlight is AM1.5G. The sphere is far smaller than the wavelength, and a value for a range is a mean over photon energy.", "The lowest plasmon is taken as the first energy at which ε₁ rises through zero with an ε₂ under 2, or under 5 if that zero is sharp."], "values": {"unscreened_plasma_energy_of_free_electrons_eV": 7.33, "least_unscreened_plasma_energy_over_polarisations_eV": 6.84, "polarisation_of_plasmon_and_onset": "none, as they are those of the mean ε", "lowest_plasmon_eV": null, "interband_onset_eV": null, "reflectance_percent": {"450 nm": 57, "550 nm": 51, "633 nm": 44, "650 nm": 43}, "permittivity_at_633_nm": {"ε1": 14, "ε2": 15}, "interband_ε2": {"0.5 eV": 35, "0.75 eV": 20, "1 eV": 9.3, "1.25 eV": 5.7, "1.5 eV": 5.0, "2 eV": 15, "3 eV": 26, "5 eV": 14}, "colour_CIELAB": {"L*": 76, "a*": -3, "b*": -6, "C*": 7}, "sunlight_absorbed_by_an_opaque_piece_percent": 38, "daylight_through_a_10_nm_film_percent": 18, "width_of_hyperbolic_range_eV": 0.0, "absorption_of_a_small_sphere_in_water_um2_per_um3": {"400 to 700 nm": 8.1, "700 to 1350 nm": 8.4}, "mean_interband_ε2_from_800_to_2500_nm": 13}, "structure": {"cell": {"a": 2.868, "c": 19.256}, "sites": [["Ta", "2g", 0, 0, 0.2001], ["Ta", "2g", 0, 0, 0.4001], ["Nb", "1a", 0, 0, 0], ["Ir", "1d", 0.5, 0.5, 0.5], ["Ir", "2h", 0.5, 0.5, 0.1017], ["Ir", "2h", 0.5, 0.5, 0.3001]], "relaxed_in": "r²SCAN", "starting_structure": "a calculated one from the Alexandria database"}, "ground_state": {"method": "r²SCAN", "program": "dft", "energy_above_hull_meV_per_atom": 8, "magnetic_order": "none"}, "notes_on_the_results": {"notes": ["The free electrons' plasma energy is 7.33 eV (7.6 across c and 6.8 along c). The mean ε₁ first rises through zero at 1.56 eV, but with an ε₂ of 6.8 that is too damped to count as a plasmon. The mean ε has no plasmon up to 24 eV.", "Up to 8 eV, the mean ε₂ of the transitions between bands has a local peak of 29 at 2.6 eV. It is already over 1 at 0.3 eV, the lowest energy that is looked at, so no onset is given.", "At 633 nm, depending on the polarisation, it reflects 46% across c and 41% along c, a contrast of 5 points.", "Between 0.5 and 5 eV, a small sphere of it in water absorbs with its most prominent peak at 1.50 eV, where its cross-section for each volume is 24 μm² per μm³ and ε is −3.1 + 6.5i for the polarisation that absorbs most. By 5 eV that cross-section has risen further, to 39. The sphere's plasmon needs ε₁ near −3.5 and a small ε₂.", "From 2.81 eV to 5.01 eV, ε₁ is negative for one polarisation and positive for another. But to count as hyperbolic it has to be larger in size than ε₂ in both, and no such range is 0.05 eV wide. Within that stretch it comes nearest at 4.08 eV, where ε is −5.0 + 15i across c and 4.4 + 15i along c."]}, "run_times": {"this_property": ["r²SCAN single point with independent-particle optics (10 atoms, 484 k-points, 242-point k-mesh for the optics, 178 bands, k·p interpolation between the k-points): 1.9 min on 4 vCPUs (AMD EPYC)."]}}